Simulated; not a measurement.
{"formula": "Ti8Co3Al4", "space_group": "P-4m2", "property": "relaxed structure and formation energy", "method": {"name": "r²SCAN", "program": "dft", "known_error": "On magnetic metals in our tests, it missed measured formation enthalpies by 0.08 eV per atom and volumes by 2% on average. Its competing phases and elements may have used any of our builds. Put on one zero, their energies agreed within 0.13 meV per atom in nine of ten, but about one magnetic run in fifty ended in another state."}, "notes": ["A learned potential took the relaxation's first steps, and DFT finished it. No distortion of lower symmetry was looked for, except any that an order of spins or orbitals brings, so the crystal may be unstable against one.", "The hull is built from a list of measured and predicted phases of these elements, in the same method. Most of those were relaxed by a learned potential and then loosely by DFT, which in a few left the potential's cell as it was.", "In our tests the cohesive energies of 22 transition metals missed by 0.4 eV per atom on average, and a compound carries its elements' errors in proportion.", "The states at the Fermi level are averaged over about 0.1 eV.", "A label such as Ti1 counts that element's sites, in the structure's order.", "The formation energy is relative to ω-Ti (lower in r²SCAN than its usual form), ferromagnetic fcc Co (lower in r²SCAN than its usual form) and fcc Al.", "Our list of phases has no other structure of this formula, so none was compared.", "r²SCAN puts the magnetic metals Cr, Fe and Co too low in energy beside many of their compounds, so one that has been made can seem unstable, most of all where that element is among its competing phases. In our tests, the formation energies of CoSb, Co₂P, Zr₂Co, HfCo₂, FeGe, FeSi and Cr₃Si lay about 0.1 to 0.2 eV per atom above measured ones, but those of Pt's alloys with Cr or Fe (CrPt₃, FePt, FePt₃ and Fe₃Pt) lay about as far below.", "r²SCAN can give a metal moments that are too large, or that the real one lacks, and can choose the wrong order."], "caution": "Some of these results are doubtful; see the notes after them.", "structure": {"cell": {"a": 4.029, "c": 14.26}, "sites": [["Ti", "2e", 0, 0, 0.25], ["Ti", "2f", 0.5, 0.5, 0.2575], ["Ti", "2g", 0, 0.5, 0.1004], ["Ti", "2g", 0, 0.5, 0.5887], ["Co", "1a", 0, 0, 0], ["Co", "1b", 0.5, 0.5, 0], ["Co", "1c", 0.5, 0.5, 0.5], ["Al", "2g", 0, 0.5, 0.3951], ["Al", "2g", 0, 0.5, 0.8926]], "relaxed_in": "r²SCAN", "before_relaxation": {"source": "a calculated one from the Alexandria database", "space_group": "P-4m2", "cell": {"a": 4.006, "c": 14.325}, "sites": [["Ti", "2e", 0, 0, 0.2499], ["Ti", "2f", 0.5, 0.5, 0.2554], ["Ti", "2g", 0, 0.5, 0.1052], ["Ti", "2g", 0, 0.5, 0.591], ["Co", "1a", 0, 0, 0], ["Co", "1b", 0.5, 0.5, 0], ["Co", "1c", 0.5, 0.5, 0.5], ["Al", "2g", 0, 0.5, 0.3944], ["Al", "2g", 0, 0.5, 0.8905]]}}, "values": {"formation_energy_eV_per_atom": -0.343, "energy_above_hull_meV_per_atom": 88, "cohesive_energy_eV_per_atom": 4.74, "band_gap_eV": 0.0, "states_at_fermi_level_per_eV_per_atom": 0.6, "unenhanced_sommerfeld_coefficient_mJ_per_K2_per_mol_of_atoms": 1.42, "density_g_per_cm3": 4.79, "volume_Å3_per_atom": 15.43, "magnetic_order": "ferromagnetic", "kind_of_order_is_decided_in_this_method": false, "net_moment_μB_per_formula_unit": 5.19, "dimensions_of_bonding": 3, "is_polar": false, "nearest_neighbours_Å": {"Ti–Co": 2.38, "Co–Al": 2.51, "Ti–Al": 2.76}, "neighbours": {"Ti1 and Ti2": "8 Ti at 2.85 to 3.06 Å and 4 Al at 2.81 to 2.94 Å", "Ti3": "4 Co at 2.47 Å, 5 Al (4 at 2.85 and 1 at 2.96 Å) and 4 Ti (2 at 2.93 and 2 at 3.01 Å)", "Ti4": "2 Co at 2.38 Å (116° apart), 5 Al (1 at 2.76 and 4 at 2.86 Å) and 4 Ti (2 at 2.98 and 2 at 3.06 Å)", "Co1 and Co2": "4 Ti at 2.47 Å, 4 Al at 2.53 Å and 4 Co at 2.85 Å [distorted cuboctahedron]", "Co3": "4 Ti at 2.38 Å and 4 Al at 2.51 Å", "Al1": "2 Co at 2.51 Å (107° apart) and 9 Ti at 2.76 to 2.89 Å", "Al2": "4 Co at 2.53 Å and 9 Ti at 2.85 to 2.96 Å"}, "lowest_mixture_of_other_formulas": [{"formula": "Ti3Al", "space_group": "P6_3/mmc", "share_of_atoms": 0.444, "formation_energy_eV_per_atom": -0.296, "structure_is_from": "the Materials Project"}, {"formula": "Ti13Co8Al9", "space_group": "R3m", "share_of_atoms": 0.333, "formation_energy_eV_per_atom": -0.497, "structure_is_from": "the Materials Project"}, {"formula": "Co2TiAl", "space_group": "Fm-3m", "share_of_atoms": 0.222, "formation_energy_eV_per_atom": -0.604, "structure_is_from": "the Materials Project"}], "energy_above_that_mixture_meV_per_atom": 88}, "notes_on_the_results": {"notes": ["The magnetic order is undecided, since the lowest states are too close to rank with confidence."]}, "run_times": {"relaxation_and_ground_state": ["The learned potential PET-OMat, first guess at the structure, which DFT may not use (15 atoms): 12 s on 4 vCPUs (AMD EPYC).", "r²SCAN single point, 10 runs (15 atoms): from 29 s (196 k-points, light settings) to 93 s (196 k-points, spin-polarised, light settings) on 4 vCPUs (Intel Xeon), summing to 12 min.", "r²SCAN single point, 38 runs (spin-polarised): from 15 s (15 atoms, 196 k-points, light settings) to 4.8 min (30 atoms, 100 k-points, light settings) on 16 vCPUs, summing to 40 min.", "r²SCAN relaxation, 8 runs (spin-polarised): from 34 s (15 atoms, 243 k-points, 5 steps) to 3.2 min (30 atoms, 100 k-points, 5 steps) on 16 vCPUs, summing to 11 min.", "r²SCAN single point (15 atoms, 196 k-points, spin-polarised, light settings): 16 min on 4 vCPUs (Intel Xeon).", "r²SCAN single point (15 atoms, 196 k-points, spin-polarised, light settings): 3.2 min on 16 vCPUs (AMD EPYC).", "r²SCAN single point with band energies (15 atoms, 392 k-points, bands at 111 k-points, spin-polarised): 1.8 min on 16 vCPUs (Intel Xeon).", "Together these used 17 vCPU-hours."]}}